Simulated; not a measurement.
{"material": "Cr(110) on Ti₅Si₃(10−10) (Mn₅Si₃ structure)", "family": "metal films on silicides and a germanide", "design": {"metal": "Cr(110)", "substrate": "Ti5Si3(10-10)"}, "interface": "Cr(110) on Ti₅Si₃(10−10) (Mn₅Si₃ structure)", "metal_structure": "bcc", "model": "A clean film on a clean face, at 0 K. It is strained to a common cell with at least six of its atoms to a layer, and never to a smaller one or a multiple of that, even where the two lattices match, so it usually meets the face at many different sites. The work of adhesion is the work to part them, or twice the metal's surface energy if that is less. The contact angle follows from it by the Young–Dupré equation.", "method": "r²SCAN+rVV10 with PAW at 450 eV, in our DFT code. The learned potential PET-MAD searched for the face's reconstruction and the film's placing, and DFT relaxed the lowest that it found, with the ceramic's lower half held and the film's outer layers rigid. There is no dipole correction. Each material's crystal and surface energy, and an insulator's band edges, were calculated once beforehand, and aren't among this design's timed runs.", "check_against_measurements": {"summary": "No measurement of wetting was found for these crystals, so the values are unchecked. On insulating oxides and halides, the same method's changes were 0.73 J/m² off, against 0.84 for predicting none.", "properties": {}}, "warnings": ["This method makes chromium far too magnetic, with 2.4 to 2.8 μB inside test films and a lattice constant of 2.945 Å in our DFT code, and 2.7 μB and 2.950 Å for the crystal in VASP, against a measured 0.62 μB and 2.884 Å (as quoted by Harris-Lee et al. 2021, arXiv:2103.02532). Held nonmagnetic, in cells of other strains, its surface energy was a quarter higher, and its work to part about 0.1 J/m² higher on three oxides and 1.0 higher on one nitride. So its values needn't be real chromium's.", "The pair was screened for reactions by a potential with no spin, which can miss this metal's."], "work_of_adhesion_J_per_m2": 4.64, "work_to_part_J_per_m2": 4.64, "work_to_part_before_sides_relax_J_per_m2": 4.81, "work_to_part_by_PET_MAD_J_per_m2": 5.29, "given_back_as_sides_relax_J_per_m2": {"film": 0.05, "ceramic": 0.12}, "contact_angle_degrees": 61, "metal_surface_energy_J_per_m2": 3.13, "ceramic_surface_energy_mean_of_both_faces_J_per_m2": 2.5, "first_layer_above_highest_ceramic_atom_angstrom": 1.88, "first_layer_to_nearest_ceramic_atom": {"Cr–Si": {"least_angstrom": 2.38, "mean_angstrom": 2.62, "film_atoms": 6, "film_atoms_near_the_least": 4, "near_means_within_angstrom": 0.35}, "Cr–Ti": {"least_angstrom": 2.69, "mean_angstrom": 2.81, "film_atoms": 6, "film_atoms_near_the_least": 5, "near_means_within_angstrom": 0.35}}, "in_the_top_angstrom_of_a_cell_of_the_bare_face": "2 Si and 4 Ti", "area_angstrom2": 37.9, "film_principal_strains": [0.0302, -0.0001], "angle_as_laid_between_film_shortest_in_plane_bond_and_face_shortest_repeat_degrees": 0.0, "k_mesh": [5, 4, 1], "crystals": ["Ti₅Si₃ is indexed in P63/mcm, with a = 7.432 Å, c = 5.100 Å, as DFT relaxed it. It started from the Crystallography Open Database's entry 1541130, which PET-MAD relaxed first."], "structure_relaxed_by_PET_MAD": {"cell_angstrom": [[0.0, 5.1, 0.0], [-7.432, 0.0, 0.0], [0.0, 0.0, 30.155]], "elements": ["Si", "Si", "Ti", "Ti", "Ti", "Ti", "Si", "Ti", "Ti", "Si", "Ti", "Ti", "Ti", "Ti", "Si", "Si", "Si", "Si", "Ti", "Ti", "Ti", "Ti", "Si", "Ti", "Ti", "Si", "Ti", "Ti", "Ti", "Ti", "Si", "Si", "Cr", "Cr", "Cr", "Cr", "Cr", "Cr", "Cr", "Cr", "Cr", "Cr", "Cr", "Cr", "Cr", "Cr", "Cr", "Cr", "Cr", "Cr", "Cr", "Cr", "Cr", "Cr", "Cr", "Cr"], "positions_angstrom": [[-5.969, 1.273, 5.5], [-1.464, 3.825, 5.5], [-3.716, 5.099, 5.896], [-3.718, 2.549, 5.88], [-6.492, 3.821, 6.388], [-0.942, 1.277, 6.388], [-4.537, 3.82, 8.013], [-5.578, 1.273, 8.05], [-1.857, 3.827, 8.05], [-2.897, 1.278, 8.013], [-0.925, 1.276, 9.636], [-6.508, 3.825, 9.636], [-3.716, 5.1, 10.157], [-3.716, 2.55, 10.16], [-1.457, 3.825, 10.553], [-5.974, 1.275, 10.553], [-2.263, 1.273, 11.936], [-5.171, 3.831, 11.938], [-0.001, 0.002, 12.346], [0.0, 2.551, 12.329], [-2.788, 3.82, 12.856], [-4.642, 1.28, 12.858], [-0.81, 3.807, 14.481], [-1.934, 1.253, 14.468], [-5.5, 3.847, 14.47], [-6.621, 1.296, 14.482], [-4.754, 1.423, 16.283], [-2.681, 3.683, 16.281], [-0.001, 5.102, 16.609], [-0.001, 2.552, 16.645], [-5.095, 4.021, 16.964], [-2.339, 1.084, 16.963], [-3.719, 2.549, 18.635], [-1.294, 4.289, 18.696], [-6.14, 5.91, 18.699], [-3.718, 5.101, 18.709], [-1.186, 1.768, 18.846], [-6.246, 3.325, 18.844], [-4.948, 4.231, 20.662], [-2.486, 5.965, 20.662], [-7.433, 2.549, 20.663], [-2.498, 3.416, 20.64], [-7.432, 5.098, 20.665], [-4.936, 1.681, 20.641], [-3.719, 2.547, 22.572], [-1.242, 4.248, 22.572], [-6.197, 5.948, 22.572], [-3.719, 5.098, 22.573], [-1.242, 1.697, 22.573], [-6.197, 3.398, 22.573], [-4.958, 4.248, 24.655], [-2.481, 5.948, 24.655], [-7.435, 2.547, 24.655], [-2.481, 3.398, 24.655], [-7.435, 5.098, 24.655], [-4.958, 1.697, 24.655]]}, "structure_relaxed_by_DFT": {"cell_angstrom": [[0.0, 5.1, 0.0], [-7.432, 0.0, 0.0], [0.0, 0.0, 30.155]], "elements": ["Si", "Si", "Ti", "Ti", "Ti", "Ti", "Si", "Ti", "Ti", "Si", "Ti", "Ti", "Ti", "Ti", "Si", "Si", "Si", "Si", "Ti", "Ti", "Ti", "Ti", "Si", "Ti", "Ti", "Si", "Ti", "Ti", "Ti", "Ti", "Si", "Si", "Cr", "Cr", "Cr", "Cr", "Cr", "Cr", "Cr", "Cr", "Cr", "Cr", "Cr", "Cr", "Cr", "Cr", "Cr", "Cr", "Cr", "Cr", "Cr", "Cr", "Cr", "Cr", "Cr", "Cr"], "positions_angstrom": [[-5.969, 1.273, 5.5], [-1.464, 3.825, 5.5], [-3.716, 5.099, 5.896], [-3.718, 2.549, 5.88], [-6.492, 3.821, 6.388], [-0.942, 1.277, 6.388], [-4.537, 3.82, 8.013], [-5.578, 1.273, 8.05], [-1.857, 3.827, 8.05], [-2.897, 1.278, 8.013], [-0.925, 1.276, 9.636], [-6.508, 3.825, 9.636], [-3.716, 5.1, 10.157], [-3.716, 2.55, 10.16], [-1.457, 3.825, 10.553], [-5.974, 1.275, 10.553], [-2.26, 1.272, 11.937], [-5.173, 3.828, 11.937], [-0.0, -0.0, 12.339], [-0.001, 2.55, 12.323], [-2.791, 3.826, 12.84], [-4.642, 1.274, 12.841], [-0.819, 3.798, 14.461], [-1.901, 1.257, 14.45], [-5.533, 3.843, 14.45], [-6.614, 1.302, 14.461], [-4.755, 1.4, 16.221], [-2.679, 3.699, 16.22], [-0.001, 5.1, 16.554], [-0.001, 2.55, 16.601], [-5.099, 3.998, 16.933], [-2.335, 1.102, 16.933], [-3.717, 2.549, 18.708], [-1.274, 4.284, 18.775], [-6.16, 5.915, 18.775], [-3.717, 5.099, 18.772], [-1.185, 1.744, 18.913], [-6.249, 3.354, 18.913], [-4.944, 4.241, 20.88], [-2.49, 5.958, 20.88], [-7.433, 2.549, 20.906], [-2.489, 3.41, 20.87], [-7.433, 5.099, 20.891], [-4.945, 1.688, 20.87], [-3.717, 2.549, 22.958], [-1.24, 4.249, 22.958], [-6.194, 5.949, 22.958], [-3.717, 5.099, 22.958], [-1.24, 1.699, 22.958], [-6.194, 3.399, 22.958], [-4.956, 4.249, 25.04], [-2.479, 5.949, 25.04], [-7.433, 2.549, 25.04], [-2.478, 3.399, 25.04], [-7.433, 5.099, 25.04], [-4.956, 1.699, 25.04]]}, "run_times": ["search of a film's placings with PET-MAD (56 atoms): 44 s on 16 vCPUs (Intel Xeon).", "r²SCAN+rVV10 relaxation of a slab in our DFT code, 7 runs (24 to 56 atoms): 49 to 411 s each on 16 vCPUs (AMD EPYC, Intel Xeon)."]}